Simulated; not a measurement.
{"formula": "Cs2ZnOs(CN)6", "space_group": "Fm-3m", "property": "refractive index and optical absorption", "method": {"name": "r²SCAN by independent particles, moved to HSE06's gap, without excitons, local fields, phonons or spin–orbit coupling", "program": "dft", "known_error": "In our tests on 54 crystals with direct gaps over 1.2 eV, it missed the refractive index measured below the gap by 3% on average, while Abbe numbers were about a quarter too high, and absorption near the edge was often only half the measured."}, "notes": ["If this gap lies between the filled and the empty d levels of Os, excitations within that shell can absorb light far below it.", "The onsets share the error of HSE06's gap. In our tests on 13 compounds of Ru, Rh or Os without moments, to which it gave under 2.3 eV, HSE06's gap was always wider than the measured one, by 0.35 eV on average.", "The remaining notes are on the crystal's structure and ground state.", "The gap in r²SCAN is typically 20 to 30% too narrow, by our tests.", "With spin–orbit coupling a gap in r²SCAN is usually too narrow, so it needn't be nearer the real one than the gap without."], "caution": "Some of these results are doubtful; see the notes after them.", "values": {"refractive_index_at_long_wavelengths": 1.81, "electronic_permittivity": 3.27, "refractive_index_at_589_nm": 1.85, "abbe_number": 30, "onset_of_direct_absorption_at_1_per_μm_eV": 5.73, "onset_above_band_gap_eV": 0.29, "onset_of_direct_absorption_at_10_per_μm_eV": 5.74, "direct_absorption_at_589_nm_per_μm": 0, "efficiency_of_an_ideal_solar_cell_0.5_μm_thick_by_direct_absorption_percent": 0.0}, "structure": {"cell": {"a": 10.614}, "sites": [["Cs", "8c", 0.25, 0.25, 0.25], ["Zn", "4a", 0, 0, 0], ["Os", "4b", 0.5, 0.5, 0.5], ["C", "24e", 0.31, 0, 0], ["N", "24e", 0.2, 0, 0]], "relaxed_in": "r²SCAN", "starting_structure": "a calculated one from the Materials Cloud three-dimensional crystals database, as copied in the data set Massive Atomic Diversity"}, "ground_state": {"method": "r²SCAN", "program": "dft", "energy_above_hull_meV_per_atom": 0, "magnetic_order": "none"}, "notes_on_the_results": {"notes": ["Every transition is moved up by 0.90 eV, which makes the least direct gap 5.73 eV, as in HSE06. The band gap in HSE06 is 5.44 eV, and without phonons nothing is absorbed between the two.", "The transition across r²SCAN's least direct gap, at X, is allowed: its Kane energy 2|p|²/m is 3.26 eV, as a mean over polarisations. That is summed over the 2 transitions within about 0.03 eV of the lowest.", "Up to 13 eV, the mean ε₂, smoothed, has 6 peaks, of which the lowest in energy and the most prominent are 8.6 at 6.1 eV, 4.3 at 6.7 eV, 3.6 at 8.7 eV and 3.8 at 10.0 eV.", "Spin–orbit coupling, which is left out, narrows the least direct gap by 0.22 eV, and may move the onsets by as much."]}, "run_times": {"this_property": ["HSE06 single point with band energies (16 atoms, 16 k-points, bands at 2 k-points): 12 s on 16 vCPUs (AMD EPYC).", "r²SCAN single point with independent-particle optics, 2 runs (16 atoms, 4×4×4 k-mesh): 6 s (1 k-point for the optics, 41 empty bands) and 1.8 min (64 empty bands) on 4 vCPUs (AMD EPYC).", "Together these used 11 vCPU-minutes."]}}